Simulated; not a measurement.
{"formula": "V4C2SbS", "space_group": "P-6m2", "property": "magnetic ground state among collinear orders", "method": {"name": "r²SCAN", "program": "dft", "known_error": "On metals of V to Ni other than oxides and halides in our tests, it told rightly whether a magnet has a net moment or is an antiferromagnet in 82 of 96, made strong magnets' net moments 14% too large on average, and gave moments to 13 of 22 that have no magnetic order. Its competing phases and elements may have used any of our builds. Put on one zero, their energies agreed within 0.13 meV per atom in nine of ten, but about one magnetic run in fifty ended in another state."}, "notes": ["The moments are spins alone, and a site's is that within a sphere whose radius is about 0.4 of its atom's shortest bond.", "A label such as V1 counts that element's sites, in the structure's order.", "The values with spin–orbit coupling rest on a further run, with no atom moved and the spins started along c. All the others leave it out.", "Plain r²SCAN's moments in the antiferromagnetic metals that we tested were about right where the measured ones are large, but 1 to 2 μB too high where those are about 2 μB or less. Plain r²SCAN also gives moments, small or large, to many metals that have no magnetic order."], "caution": "Some of these results are doubtful; see the notes after them.", "structure": {"cell": {"a": 3.148, "c": 11.583}, "sites": [["V", "2g", 0, 0, 0.3596], ["V", "2h", "1/3", "2/3", 0.1885], ["C", "2i", "2/3", "1/3", 0.2694], ["Sb", "1a", 0, 0, 0], ["S", "1d", "1/3", "2/3", 0.5]], "relaxed_in": "r²SCAN", "starting_structure": "a calculated one from the Open Quantum Materials Database"}, "values": {"magnetic_order": "antiferromagnetic", "kind_of_order_is_decided_in_this_method": false, "net_moment_μB_per_formula_unit": 0.0, "site_moments_μB": {"V1": [0.42, -0.42], "V2": [0.69, -0.69], "Sb": [0.04, -0.04]}, "with_spin_orbit": {"sizes_of_spin_moments_μB": {"V": {"from": 0.44, "to": 0.7}}}, "without_it_on_the_same_k_points": {"sizes_of_spin_moments_μB": {"V": {"from": 0.44, "to": 0.7}}}, "list_of_orders": [{"order": "the ground state's order (spins opposed in all of the V1–V2 pairs at 2.69 Å, none of the V2–V2 pairs at 3.14 Å, all of the V1–V1 pairs at 3.24 Å and all at 4.52 Å)", "energy_meV_per_magnetic_atom": -3.8}, {"order": "parallel spins (0.2 to 0.6 μB on V)", "energy_meV_per_magnetic_atom": 0}, {"order": "spins opposed in 1/3 of the V1–V2 pairs at 2.69 Å, 2/3 of the V2–V2 pairs at 3.14 Å, all of the V1–V1 pairs at 3.24 Å and 1/3 at 4.52 Å (0.3 μB on V)", "energy_meV_per_magnetic_atom": 4.9}]}, "ground_state": {"method": "r²SCAN", "program": "dft", "energy_above_hull_meV_per_atom": 126}, "notes_on_the_results": {"notes": ["By their coarse meshes of k-points, the list's energies can be several meV off.", "The magnetic order is undecided, since the lowest states are too close to rank with confidence. One of them has a net moment of 1.0 μB per formula unit, and the values are for another. Spins are opposed in all of the V1–V2 pairs at 2.69 Å and in none of the V1–V1 pairs at 3.15 Å.", "This is the lowest state found from 19 collinear starts. The list's distances and energies, per V, are from rougher runs with fewer k-points, on the structure relaxed from parallel spins. With the two compared states relaxed and with the full k-points, this state lies 3.8 meV per V below parallel spins. The list leaves out further states, from +6.1 up."]}}